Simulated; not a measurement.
{"formula": "Sn4TeS3", "space_group": "Pm", "property": "large polarons", "method": {"name": "r²SCAN+rVV10, by Fröhlich's model and Feynman's solution of it, from the band masses, the Born charges and the vibrations at Γ, with the response to a field in r²SCAN", "program": "dft", "known_error": "In our tests on six simple semiconductors and halides, the electrons' coupling lay within 20% of the value that follows from measurements in five (listed by Devreese, arXiv:cond-mat/0004497) and was half of it in CuCl (whose measured phonon we took from memory), and holes, edges of d or f bands and compounds of Pb, Bi or Po weren't tested."}, "notes": ["Spin–orbit coupling is left out. Where an edge is made of the levels of Sn or Te, other than s levels, it can change that carrier's mass severalfold, and the other values change with the mass.", "Masses are in electron masses, at the polar phonons' energy from each band edge, and α is the Fröhlich coupling. The model leaves out short-range forces, which can trap a carrier whatever its α.", "Here k is in the reciprocal vectors of the cell that is given.", "The remaining notes are on the crystal's structure and ground state.", "Without spin–orbit coupling, a narrow gap in r²SCAN+rVV10 of a compound of Sb, Te, Hg or Tl can be too wide as well as too narrow."], "caution": "Some of these results are doubtful; see the notes after them.", "values": {"electron_frohlich_coupling": null, "electron_polaron_binding_meV": null, "electron_polaron_mass_m_e": null, "hole_frohlich_coupling": 0.797, "hole_polaron_binding_meV": 20, "hole_polaron_mass_m_e": 0.6, "mean_longitudinal_polar_phonon_meV": 25}, "structure": {"cell": {"a": 4.664, "b": 4.065, "c": 11.295, "beta": 90.16}, "sites": [["Sn", "1a", 0, 0, 0], ["Sn", "1a", 0.1955, 0, 0.4691], ["Sn", "1b", 0.4037, 0.5, 0.7254], ["Sn", "1b", 0.702, 0.5, 0.2116], ["Te", "1a", 0.8493, 0, 0.7415], ["S", "1a", 0.3414, 0, 0.2413], ["S", "1b", 0.351, 0.5, 0.9572], ["S", "1b", 0.8361, 0.5, 0.4359]], "relaxed_in": "r²SCAN+rVV10", "starting_structure": "a calculated one, made by putting other elements into a structure from the Materials Project or the Crystallography Open Database and relaxing it with the learned potential PET-OMat"}, "ground_state": {"method": "r²SCAN+rVV10", "program": "dft", "energy_above_hull_meV_per_atom": 32, "magnetic_order": "none"}, "notes_on_the_results": {"notes": ["ε∞ is 15.24 and ε₀ is 32.7, and 1/ε∞ − 1/ε₀, as a mean over directions, is 0.0351. The longitudinal polar modes that screen most lie between 16 and 36 meV.", "Electrons, at the zone-boundary point k = (0, 0.5, 0): the conductivity mass is 0.41, and α uses ⟨√m⟩² = 0.41. Summed over the polar modes, α is 0.54, and with a mean phonon of 25 meV the length √(ħ/2mω) is 19.3 Å. The polaron is bound by 13.5 meV, and its mass is 0.45. With the band's anisotropy, the coupling adds to the polaron's mass, to first order, as α = 0.61 would in a round band. By direction and band, the masses run from about 0.19 to 0.67 or more, so one mass stands for them only roughly. None of these numbers for the electrons counts as a value, since in r²SCAN+rVV10 another valley, or a flat stretch of the band, lies within 0.05 eV of their edge, and the model leaves that out.", "Holes, at the zone-boundary point k = (0.5, 0, 0): the conductivity mass is 0.49, and α uses ⟨√m⟩² = 0.81. Summed over the polar modes, α is 0.80, and with a mean phonon of 24 meV the length √(ħ/2mω) is 13.8 Å. The polaron is bound by 19.7 meV, and its mass is 0.60. With the band's anisotropy, the coupling adds to the polaron's mass, to first order, as α = 1.16 would in a round band. By direction and band, the masses run from about 0.28 to 57 or more, so one mass stands for them only roughly. The band is no ellipsoid, and by a rough estimate its warping could change the polaron's mass by a tenth to a fifth.", "Each band within 0.12 eV of an edge is calculated out to 0.4 Å⁻¹ from it, and interpolated smoothly between the calculated directions. The conductivity mass is from the carriers' mean squared speed in those bands, by Boltzmann's weights. Their kT is set to two fifths of the phonons' energy, so that a parabolic band's current would be carried at that energy.", "For the coupling and the range of masses, a band is taken as a parabola in each direction, which understates α and the polaron's mass where it flattens further out. Where it doesn't reach the phonons' energy, the parabola is fitted where it comes nearest to that, and is rough. In the coupling, a split-off band counts by its Boltzmann factor at 300 K, or is left out if it's over 0.04 eV away and flat in some direction. A polaron's mass is the conductivity mass times the factor that Feynman's whole solution gives for the ellipsoid that best fits its band.", "With so narrow a calculated gap, ε∞ and a light band's mass can be far off, and the polarons' values with them."]}, "run_times": {"this_property": ["r²SCAN+rVV10 finite-difference Γ-point phonons with their ground state (8 atoms, 100 k-points): 8 s on one H100 GPU.", "r²SCAN DFPT permittivity and Born charges with their ground state (8 atoms, 100 k-points, 440-point k-mesh for the density and further k-points of its own for the field's response): 14 min on 4 vCPUs (Intel Xeon 6975P-C).", "r²SCAN+rVV10 single point with band energies, 2 runs (8 atoms, 100 k-points, bands at 105 k-points): 7 to 15 s each on 16 vCPUs.", "r²SCAN+rVV10 single point with band energies (8 atoms, 100 k-points, bands at 11 k-points): 15 s on 4 vCPUs (Intel Xeon).", "r²SCAN+rVV10 single point with band energies (8 atoms, 100 k-points, bands at 169 k-points): 50 s on 4 vCPUs (Intel Xeon).", "Together these used 64 vCPU-minutes and 8 s of an H100."]}}